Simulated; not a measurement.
{"formula": "Nb6W5Fe", "space_group": "Immm", "property": "plasma frequency and Fermi velocity", "method": {"name": "r²SCAN", "program": "The DFT code and BoltzTraP2 26.3.1", "known_error": "In our tests on 28 metals, its plasma frequencies missed the measured ones by 13% in the median and were mostly too high, most of all in the magnets Fe and FeSn, at 1.7 and 2.6 times the measured."}, "notes": ["BoltzTraP2 interpolated the bands from 9182 irreducible k-points. The sums over the Fermi surface are at 300 K, without spin–orbit coupling, averaged over magnetic domains. The plasma frequency is Drude's, unscreened. All electrons are taken to have one mean free path λ, which isn't calculated. Correlations that make electrons heavier are left out.", "These are the figures of the magnetic order that is given, and can change much with that order.", "The remaining notes are on the crystal's structure and ground state.", "r²SCAN puts the magnetic metals Cr, Fe and Co too low in energy beside many of their compounds, so one that has been made can seem unstable, most of all where that element is among its competing phases.", "r²SCAN can give a metal moments that are too large, or that the real one lacks, and can choose the wrong order."], "values": {"plasma_frequency_eV": 4.89, "rms_fermi_velocity_1e5_m_per_s": 5.3, "resistivity_times_mean_free_path_1e-16_ohm_m2": 11.9, "lowest_plasma_frequency_eV": 4.46, "highest_plasma_frequency_eV": 5.51, "resistivity_times_mean_free_path_along_best_axis_1e-16_ohm_m2": 9.78, "resistivity_times_mean_free_path_along_worst_axis_1e-16_ohm_m2": 14.0}, "structure": {"cell": {"a": 4.539, "b": 6.419, "c": 13.612}, "sites": [["Nb", "4g", 0, 0.2519, 0], ["Nb", "8l", 0, 0.249, 0.3345], ["W", "2b", 0, 0.5, 0.5], ["W", "4i", 0, 0, 0.1664], ["W", "4j", 0.5, 0, 0.3341], ["Fe", "2c", 0.5, 0.5, 0]], "relaxed_in": "r²SCAN", "starting_structure": "a guess, made by putting other elements into a known structure and scaling its cell"}, "ground_state": {"method": "r²SCAN", "program": "dft", "energy_above_hull_meV_per_atom": 60, "magnetic_order": "antiferromagnetic"}, "notes_on_the_results": {"notes": ["The plasma frequency is 5.51 eV along b, 4.65 along c and 4.46 along a, with a root mean square of 4.89. On their own k-mesh, these sums have 0.54 states per eV and atom at the Fermi level.", "The resistivity times λ is 9.78 × 10⁻¹⁶ Ω m² along b, 12.8 along c and 14.0 along a, with a harmonic mean of 11.9."]}, "run_times": {"this_property": ["r²SCAN single point with band energies, 60 runs (24 atoms, 240 k-points, spin-polarised): from 1.8 min (bands at 58 k-points) to 3.6 min (bands at 296 k-points) on 16 vCPUs, summing to 2.7 h.", "BoltzTraP2, band interpolation and Boltzmann transport, 4 runs (24 atoms, 42 bands): from 6 s (58 irreducible k-points) to 20 s (1,146 irreducible k-points) on 4 vCPUs (AMD EPYC), summing to 42 s.", "BoltzTraP2, band interpolation and Boltzmann transport, 2 runs (24 atoms, 42 bands): 38 s (3,172 irreducible k-points) and 4.4 min (9,182 irreducible k-points) on 32 vCPUs (AMD EPYC).", "Together these used 46 vCPU-hours."]}}